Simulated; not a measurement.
{"formula": "Cs2Cu3PuCl12", "space_group": "C2/m", "property": "relaxed structure and formation energy", "method": {"name": "r²SCAN+U+rVV10 (U = 3 eV on Cu)", "program": "dft", "known_error": "On oxides, oxysalts and halides of mono- and divalent Cu in our tests, each left out of the fit of its elements' energies, it missed measured formation enthalpies by 0.02 eV per atom on average."}, "notes": ["A learned potential took the relaxation's first steps, and DFT finished it. No distortion of lower symmetry was looked for, except any that an order of spins or orbitals brings, so the crystal may be unstable against one.", "The values with spin–orbit coupling rest on a further run, with no atom moved and the spins started along c. All the others leave it out. With Pa to Cm we haven't tested the coupling's effect on the formation energy against measurement, and it can differ much between functionals and between programs.", "The hull is built from a list of measured and predicted phases of these elements, in the same method. Most of those were relaxed by a learned potential and then loosely by DFT, which in a few left the potential's cell as it was.", "The energies of the metals with a U, and of O₂, F₂ and Cl₂, each have a shift that is fitted to measured formation enthalpies.", "The density takes Pu's mass number as 244.", "A label such as Cu1 counts that element's sites, in the structure's order.", "Our list of phases has no other structure of this formula, so none was compared.", "A partly filled 5f shell has several states in r²SCAN, and a calculation can end in one that is up to 0.1 eV per atom above the lowest, with another gap and another ranking of the magnetic orders. An order of the 5f electrons can distort a crystal far more here than it really does: in our tests it strained a cubic one by 3.5%.", "The moments on plutonium are the spins alone, without the orbital moment, which opposes the spin and is usually as large or larger. The real moments on plutonium, and their order, may be quite different, or they may vanish.", "Plutonium has no stable isotope, so this crystal is radioactive.", "With spin–orbit coupling a gap in r²SCAN+U+rVV10 is usually too narrow, so it needn't be nearer the real one than the gap without.", "r²SCAN+U+rVV10 can choose the wrong magnetic order, or give one to a crystal that really has none."], "caution": "Some of these results are doubtful; see the notes after them.", "values": {"formation_energy_eV_per_atom": -1.432, "energy_above_hull_meV_per_atom": 85, "band_gap_eV": 0.64, "gap_is_direct": false, "least_direct_gap_eV": 1.01, "density_g_per_cm3": 3.58, "volume_Å3_per_atom": 29.01, "magnetic_order": "ferrimagnetic", "kind_of_order_is_decided_in_this_method": true, "net_moment_μB_per_formula_unit": 5.0, "formation_energy_with_spin_orbit_eV_per_atom": -1.447, "band_gap_with_spin_orbit_eV": 0.51, "dimensions_of_bonding": 3, "is_polar": false, "nearest_neighbours_Å": {"Cu–Cl": 2.26, "Pu–Cl": 2.6, "Cs–Cl": 3.67}, "neighbours": {"Cs": "13 Cl at 3.67 to 4.26 Å [2 more Cl at 4.63 Å]", "Cu1 and Cu2": "6 Cl (4 at 2.26 to 2.28 and 2 at 2.79 to 2.84 Å) [CuCl₆ octahedron, uneven bonds, angles 83 to 97°]", "Pu": "6 Cl (4 at 2.60 and 2 at 2.61 Å) [PuCl₆ octahedron, angles 83 to 97°]", "Cl1": "1 Pu at 2.61 Å, 1 Cu at 2.79 Å and 3 Cs (1 at 3.83 and 2 at 4.26 Å)", "Cl2": "2 Cu at 2.28 Å (136° apart) and 2 Cs at 3.91 and 4.10 Å", "Cl3": "2 Cu at 2.26 and 2.27 Å (140° apart) and 2 Cs at 3.67 and 4.24 Å", "Cl4": "1 Pu at 2.60 Å, 1 Cu at 2.84 Å and 2 Cs at 3.88 and 4.05 Å"}, "lowest_mixture_of_other_formulas": [{"formula": "CuCl2", "space_group": "C2/m", "share_of_atoms": 0.5, "formation_energy_eV_per_atom": -0.754, "structure_is_from": "the Materials Project"}, {"formula": "Cs2PuCl6", "space_group": "P-3m1", "share_of_atoms": 0.5, "formation_energy_eV_per_atom": -2.279, "structure_is_from": "the Materials Project"}], "energy_above_that_mixture_meV_per_atom": 85}, "structure": {"cell": {"a": 14.744, "b": 8.458, "c": 9.694, "beta": 120.25}, "sites": [["Cs", "4i", 0.3764, 0, 0.6844], ["Cu", "2a", 0, 0, 0], ["Cu", "4e", 0.25, 0.25, 0], ["Pu", "2c", 0, 0, 0.5], ["Cl", "4i", 0.0937, 0, 0.3322], ["Cl", "4i", 0.3173, 0, 0.0552], ["Cl", "8j", 0.1107, 0.2009, 0.0313], ["Cl", "8j", 0.1377, 0.2173, 0.6628]], "relaxed_in": "r²SCAN+U+rVV10 (U = 3 eV on Cu)", "before_relaxation": {"source": "a calculated one from the Alexandria database", "space_group": "R-3m", "cell": {"a": 8.53, "c": 27.048}, "sites": [["Cs", "6c", 0, 0, 0.4004], ["Cu", "9d", 0.5, 0, 0.5], ["Pu", "3a", 0, 0, 0], ["Cl", "18h", 0.1325, 0.8675, 0.18], ["Cl", "18h", 0.145, 0.855, 0.9472]]}}, "notes_on_the_results": {"notes": ["The crystal's relaxation began in space group R-3m with 18 atoms in the primitive cell, and didn't keep that symmetry.", "Through its 6 Cl, each Cu shares corners with 4 Cu (Cu–Cl–Cu 136 to 140°) and 2 Pu. Through its 6 Cl, Pu shares corners with 6 Cu. That count leaves out Cs.", "The formation energy is relative to bcc Cs, Cu's fitted energy, distorted δ-Pu (not its usual form, antiferromagnetic in r²SCAN+rVV10, unlike the real metal) and Cl₂'s fitted energy.", "Occupations of the d shells' natural orbitals, out of 1 for each spin, with U = 3 eV on Cu: Cu2, majority 1.00 × 3, 0.99, 0.98 and minority 1.00 × 3, 0.99, 0.49; Cu1, majority 1.00 × 2, 0.99 × 2, 0.98 and minority 1.00 × 3, 0.99, 0.52.", "The electrons with a U may settle in several states, and this is the lowest that a search found in this cell.", "The band gap runs from the top of the valence bands at a point near k = (0, 0.56, 0) in the majority spin to the bottom of the conduction bands at the zone-boundary point k = (0, 0, 0.5) in the other. The least direct gap within one spin lies at a point near k = (0, 0.32, 0.49). r²SCAN puts the filled 5f levels of plutonium too high and the empty ones too low, so the real gap may be much wider than r²SCAN's, as it was by 1.5 to 2 eV in our tests of three dioxides. Here k is in the reciprocal axes of the conventional cell."]}, "run_times": {"relaxation_and_ground_state": ["The learned potential PET-OMat, first guess at the structure, which DFT may not use (18 atoms): 12 s on 4 vCPUs (AMD EPYC).", "r²SCAN+U+rVV10 single point, 2 runs (18 atoms, 25 k-points, spin-polarised): 66 s to 1.8 min each on 4 vCPUs (AMD EPYC).", "r²SCAN+U+rVV10 single point, 22 runs (spin-polarised): from 25 s (18 atoms, 50 k-points, light settings) to 9.4 min (18 atoms, 96 k-points) on 16 vCPUs, summing to 41 min.", "r²SCAN+U+rVV10 search for the lowest filling of the orbitals, 2 runs (18 atoms, 9 k-points, spin-polarised, light settings): 1.8 to 3.3 min each on 4 vCPUs (AMD EPYC).", "r²SCAN+U+rVV10 search for the lowest filling of the orbitals (18 atoms, 6 k-points, spin-polarised, light settings): 3.0 min on 16 vCPUs (Intel Xeon).", "r²SCAN+U+rVV10 relaxation, 8 runs (18 atoms, spin-polarised): from 2.3 min (50 k-points, 6 steps) to 13 min (84 k-points, 11 steps) on 16 vCPUs, summing to 54 min.", "r²SCAN+U+rVV10 relaxation, 2 runs (18 atoms, spin-polarised): 6.8 min (180 k-points, 2 steps) and 15 min (50 k-points, 13 steps) on 32 vCPUs (Intel Xeon).", "r²SCAN+U+rVV10 single point with band energies, 3 runs (18 atoms, spin-polarised): from 72 s (3×3×3 k-mesh, bands at 17 k-points) to 6.4 min (180 k-points, bands at 108 k-points) on 16 vCPUs, summing to 10 min.", "r²SCAN+U+rVV10+SOC single point with band energies, 2 runs (18 atoms, 3×3×3 k-mesh): 22 min (bands at 17 k-points) and 86 min (with a search for the band edges over many further k-points) on 16 vCPUs (Intel Xeon).", "Together these used 70 vCPU-hours."]}}